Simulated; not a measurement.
{"formula": "MoNi4Pt3", "space_group": "I4/mmm", "property": "Bader charges", "method": {"name": "r²SCAN, with Bader's analysis of the density", "program": "our DFT code", "known_error": "In our tests on over 100 crystals, our DFT code's and VASP's mean charges of an element differed by 0.01 e in the median, and by about 0.3 e at most, in perchlorates, where our DFT code's match a calculation with all the electrons."}, "notes": ["Sites are numbered by element in the order of the structure's list, and are given only where an element's atoms differ by 0.05 e or more.", "A Bader charge is not an oxidation state: in a salt it's usually smaller, and in an alloy it also counts how the atoms share the space.", "Our own script averages the atoms' charges, and gives any maximum of the density on a bond between two like atoms of a non-metal or metalloid to those atoms.", "Electrons between the atoms, as in an electride, count as an atom's unless the density has a maximum there.", "The values leave out spin–orbit coupling."], "caution": "The crystal's structure or ground state is in some doubt; see the notes after the results.", "structure": {"cell": {"a": 3.815, "c": 14.198}, "sites": [["Mo", "2a", 0, 0, 0], ["Ni", "8g", 0, 0.5, 0.1217], ["Pt", "2b", 0, 0, 0.5], ["Pt", "4e", 0, 0, 0.2524]], "relaxed_in": "r²SCAN", "starting_structure": "a calculated one from the Alexandria database"}, "values": {"mean_charges_e": {"Mo": 0.96, "Ni": 0.18, "Pt": -0.57}, "charges_of_unlike_sites_e": {"Pt1": -0.85, "Pt2": -0.42}, "mean_basin_volumes_Å3": {"Mo": 12.7, "Ni": 10.2, "Pt": 16.5}}, "ground_state": {"method": "r²SCAN", "program": "our DFT code", "energy_above_hull_meV_per_atom": 84, "magnetic_order": "antiferromagnetic", "kind_of_order_is_decided_in_this_method": false}, "notes_on_the_results": {"notes": ["The remaining notes are on the crystal's structure and ground state.", "The magnetic order is undecided, since the lowest states are too close to rank with confidence. DFT often gives a metal weak moments that the real one lacks, so this one's may not be real."]}, "run_times": {"this_property": ["Our DFT code, r²SCAN single point with Bader charges (8 atoms, 972 k-points, spin-polarised): 51 s on 16 vCPUs (AMD EPYC)."]}}